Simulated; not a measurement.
{"formula": "CsLuFeSe3", "space_group": "P2_1/m", "property": "magnetic ordering temperature, exchange couplings and magnons", "method": {"name": "r²SCAN+rVV10 fit to collinear orders' energies, with a classical Monte Carlo", "program": "The DFT code and UppASD 6.0.2", "known_error": "On insulators in our tests, it came within a quarter of the measured ordering temperature for 8 of 17, and was mostly too high."}, "notes": ["The couplings are from the energies of collinear orders, with the relaxed crystal held. 12 runs were made, in cells of up to 24 atoms. The k-meshes have 30 to 63 points.", "The Curie–Weiss temperature is much rougher than an ordering temperature, and can have the wrong sign where couplings compete.", "A coupling's neighbours are the number of such pairs that an atom of its first site has, on average.", "With the same couplings, quantum spins S would have mean-field and Curie–Weiss temperatures (S + 1)/S times as large as these classical ones.", "For Cr, Mn, Fe and Ni, r²SCAN's couplings are about 1.2 to 2.2 times too strong (judging by Alaei et al., arXiv:2504.15764). Classical spins order too low, which partly hides that in the temperature.", "The remaining notes are on the crystal's structure and ground state.", "r²SCAN's large moments can open a gap in a chalcogenide or pnictide of Fe, Co or Ni that is really a metal, as FeSe is, though a real gap may also be over twice as wide.", "r²SCAN+rVV10 can choose the wrong magnetic order, or give one to a crystal that really has none.", "r²SCAN puts the magnetic metals Cr, Fe and Co too low in energy beside many of their compounds, so this crystal's energy above the hull may be too high."], "caution": "Some of these results are doubtful; see the notes after them.", "structure": {"cell": {"a": 9.677, "b": 4.02, "c": 9.96, "beta": 112.84}, "sites": [["Cs", "2e", 0.2148, 0.25, 0.2393], ["Lu", "2e", 0.6648, 0.25, 0.1422], ["Fe", "2e", 0.0706, 0.25, 0.589], ["Se", "2e", 0.1259, 0.25, 0.8478], ["Se", "2e", 0.5268, 0.25, 0.8434], ["Se", "2e", 0.7955, 0.25, 0.4569]], "relaxed_in": "r²SCAN+rVV10", "starting_structure": "a calculated one from the Open Quantum Materials Database"}, "values": {"neel_temperature_K": 54, "mean_field_temperature_K": 571, "curie_weiss_temperature_K": 536, "model_keeps_the_order": true, "magnon_bandwidth_meV": 197, "mean_spins_with_what_they_induce_μB": {"Fe": 4.0}, "chief_couplings": [{"pair": "Fe–Fe", "distance_Å": 2.68, "neighbours": 2, "spins": "parallel", "J_meV": 97.3}, {"pair": "Fe–Fe", "distance_Å": 4.02, "neighbours": 2, "spins": "parallel", "J_meV": -25.8}, {"pair": "Fe–Fe", "distance_Å": 9.03, "neighbours": 2, "spins": "opposed", "J_meV": -0.5}, {"pair": "Fe–Fe", "distance_Å": 9.34, "neighbours": 2, "spins": "opposed", "J_meV": -1.7}]}, "ground_state": {"method": "r²SCAN+rVV10", "program": "dft", "energy_above_hull_meV_per_atom": 30, "magnetic_order": "antiferromagnetic"}, "notes_on_the_results": {"notes": ["They are fitted to E = −Σ J e·e over pairs of unit vectors, so a positive J favours parallel spins. There are 4 couplings, out to 9.3 Å, which take in those of longer bonds. The fit has no separate term for one bond within that reach, at 6.28 Å, so its coupling is either missing or taken in by others. The fit misses the energies by 0.50 meV per spin, where those energies span 200 meV per spin.", "All of one atom's couplings add up to: Fe +147 meV. In such a sum each counts as positive where it favours this order. In the model, parallel spins lie 4.4 meV per spin above this order, with the structure held.", "This order isn't quite stable in the model, but cooling it in UppASD finds nothing that is lower by a thousandth of its energy.", "In one direction its order has next to no stiffness, since its layers or chains are hardly coupled or since couplings cancel, and a lone layer or chain of such spins never quite orders. So the Monte Carlo's figure is only an estimate: the temperature at which the order spreads across the finite sample that was simulated, or across one of its layers. Whether and where the real crystal orders would depend on its anisotropy and on quantum fluctuations, which are left out.", "The magnons are from linear spin-wave theory without anisotropy, and long waves travel at 3.3 km/s in the fastest direction. The long waves' speed in the slowest direction couldn't be settled. But the long waves depend too much on distant couplings for that to be given as a value."]}, "run_times": {"this_property": ["r²SCAN+rVV10 single point, 12 runs (spin-polarised): from 7 s (12 atoms, 63 k-points) to 56 s (24 atoms, 30 k-points) on 16 vCPUs, summing to 6.0 min.", "UppASD, classical Heisenberg Monte Carlo temperature scan with the model's ground state and spin waves (4 spins and 16 couplings per cell, supercells of some thousands of spins): 34 s on 16 vCPUs (AMD EPYC).", "Together these used 1.8 vCPU-hours."]}}